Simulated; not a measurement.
{"formula": "Ni2RuInC", "space_group": "P4/mmm", "property": "electric field gradients and quadrupole couplings", "method": {"name": "r²SCAN", "program": "our DFT code", "known_error": "In our tests on 74 crystals, 83 quadrupole couplings of various elements lay typically 10% from the measured ones, and within 25% four times in five, though small ones can be far off."}, "notes": ["The gradients are for atoms at rest. Vzz is the tensor's principal value of largest size. A coupling is the size of eQVzz/h, for the isotope's tabulated quadrupole moment Q (Stone, IAEA, INDC(NDS)-0833, 2021).", "Spin–orbit coupling is left out, which can move the gradients at and beside In. In our tests it moved some heavy elements' by next to nothing, and Bi's in Bi₂Se₃ by over half.", "The gradient at Ni is less sure than the known error says. In our repeats of gradients over 0.3 × 10²¹ V/m² that passed our other checks, our DFT code's and VASP's sizes differed by over a quarter at 17 of 48 sites of Ni and 12 of 44 of Ir, against 4% of all others."], "caution": "Some of these results are doubtful; see the notes after them.", "structure": {"cell": {"a": 3.898, "c": 3.983}, "sites": [["Ni", "2e", 0, 0.5, 0.5], ["Ru", "1a", 0, 0, 0], ["In", "1c", 0.5, 0.5, 0], ["C", "1b", 0, 0, 0.5]], "relaxed_in": "r²SCAN", "starting_structure": "a calculated one from the Alexandria database"}, "values": {"sites": {"Ni": {"Vzz_1e21_V_per_m2": -3.19, "asymmetry": 0.39, "isotope": "61Ni", "quadrupole_coupling_size_MHz": 12.5, "highest_NQR_line_MHz": 6.4}, "Ru": {"Vzz_1e21_V_per_m2": -7.13, "asymmetry": 0.0, "isotope": "101Ru", "quadrupole_coupling_size_MHz": 79.3, "highest_NQR_line_MHz": 23.8}, "In": {"Vzz_1e21_V_per_m2": 8.72, "asymmetry": 0.0, "Vzz_axis": "along c", "isotope": "115In", "quadrupole_coupling_size_MHz": 163, "highest_NQR_line_MHz": 27.1}, "C": {"Vzz_1e21_V_per_m2": -1.16, "asymmetry": 0.0}}}, "ground_state": {"method": "r²SCAN", "program": "our DFT code", "energy_above_hull_meV_per_atom": 63, "magnetic_order": "none"}, "notes_on_the_results": {"notes": ["By Löwdin's projections, In's p orbital along the axis of Vzz holds 0.75 electrons, and the two across it 0.78 each on average. These counts move charge from anions to cations, so they compare only between sites with like neighbours, and to about 0.03 electron. In our tests an imbalance of under 0.2 electron followed the gradient poorly.", "At Ni, Ru and C, a coarser mesh of k-points may change the gradient by up to a quarter, or by 0.04 × 10²¹ V/m² where it is small."]}, "run_times": {"this_property": ["Our DFT code, r²SCAN single point with electric field gradients, 2 runs (5 atoms): 13 s (2,816 k-points) and 32 s (6,300 k-points) on 4 vCPUs (AMD EPYC).", "Our DFT code, r²SCAN single point (5 atoms, 1,458 k-points): 12 s on 4 vCPUs (AMD EPYC).", "Together these used 3.8 vCPU-minutes."]}}